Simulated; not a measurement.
{"formula": "KBr", "space_group": "Pm-3m", "property": "band gap under pressure", "method": {"name": "r²SCAN+rVV10, from cells of slightly less and more volume with the shape and atoms relaxed, at 0 K", "program": "dft", "known_error": "In our tests of r²SCAN on nine mostly stiff crystals without moments, the gap's dE/d ln V was on average 1.0 eV from the measured one and its dE/dP 7 meV per GPa, though a soft crystal's error per GPa can be many times that."}, "notes": ["The remaining notes are on the crystal's structure and ground state.", "A real form can lie above another if it is made at high pressure or temperature. DFT can also misrank two forms, as r²SCAN puts rutile above anatase, and hcp Co above bcc.", "The gap of a halide in r²SCAN+rVV10 is typically 25 to 35% too narrow, by our tests."], "values": {"gap_slope_with_pressure_meV_per_GPa": 185, "gap_slope_with_log_volume_eV": -3.91, "least_direct_gap_slope_with_log_volume_eV": -4.24, "hydrostatic_bulk_modulus_GPa": 21.1}, "measured": ["Measured: bulk modulus 17 GPa (CsCl structure, high-pressure phase, equation-of-state fit extrapolated to zero pressure, high-pressure X-ray diffraction).", "Measured on KBr (NaCl structure, Fm-3m): pressure slope of the gap 180 meV/GPa (from exciton energy shift).", "Measured on KBr (NaCl structure, Fm-3m): pressure slope of the gap 180 meV/GPa (from shift of lowest exciton absorption peak, up to 3 kbar, UV absorption under pressure)."], "structure": {"cell": {"a": 3.931}, "sites": [["K", "1a", 0, 0, 0], ["Br", "1b", 0.5, 0.5, 0.5]], "relaxed_in": "r²SCAN+rVV10", "starting_structure": "a calculated one from the Materials Project"}, "ground_state": {"method": "r²SCAN+rVV10", "program": "dft", "energy_above_hull_meV_per_atom": 33, "band_gap_eV": 4.81, "magnetic_order": "none"}, "notes_on_the_results": {"notes": ["With 2% less and more volume (steps of 0.02 in ln V), and the shape and atoms relaxed, the pressure changes by +0.44 and −0.40 GPa, which is a bulk modulus of 21.1 GPa.", "The r²SCAN+rVV10 gap changes by +80 meV when squeezed and by −77 meV when stretched, so dE/d ln V is −3.91 eV and dE/dP is 185.0 meV per GPa.", "The least direct gap changes by +86 meV when squeezed and by −83 meV when stretched, so its dE/d ln V is −4.24 eV and its dE/dP is 200.8 meV per GPa.", "The remaining notes are on the crystal's structure and ground state.", "The crystal lies 33 meV per atom above another structure of this formula, a measured one (COD 9008650) in space group Fm-3m."]}, "run_times": {"this_property": ["r²SCAN+rVV10 relaxation in a fixed cell, 3 runs (2 atoms, 686 k-points, 1 step): 5 to 6 s each on 4 vCPUs (AMD EPYC), summing to 17 s.", "r²SCAN+rVV10 single point with band energies, 3 runs (2 atoms, 128 k-points, bands at 37 k-points): 3 to 6 s each on 4 vCPUs (AMD EPYC), summing to 15 s.", "Together these used 2.1 vCPU-minutes."]}}